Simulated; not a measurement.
{"property": "binding energies and charge levels of a defect pair", "host": "monoclinic ZrO₂", "formula": "ZrO2", "space_group": "P2_1/c", "defect": "N on a site of O next to Ti on a site of Zr", "symbol": "N_O–Ti_Zr", "method": "The defects' values and the gaps are calculated by DFT, and not measured. The main ones are the hybrid HSE06's, with PBE0's and r²SCAN's beside them where those were obtained. The program is the DFT code, a plane-wave PAW code, at 420 eV, with one mean-value k-point in each supercell. In every functional the cell is held at r²SCAN's lattice, and the host's sites and the distances between them are r²SCAN's. At each charge r²SCAN relaxed many starts in the small cell (sites, bonds made or broken, spins and random moves), and the best of those in the main cell. HSE06 then relaxed the best few at the charges that might be stable, with further starts where a carrier might settle on one atom. PBE0, whose gap is wider, relaxed HSE06's lowest states again. Charged cells have Kumagai and Oba's correction (Phys. Rev. B 89, 195205), by our own code, with the static permittivity. Band edges are the perfect crystal's in the same functional, a hybrid's from a coarse mesh plus r²SCAN's change to a fine one, and they aren't shifted to the measured gap. As a check of the size, r²SCAN's lowest structures were relaxed again in the large cell. There is no spin–orbit coupling, dispersion term or vibrational energy. Each run's spin is collinear and fixed. Open shells with no net spin were tried only on dangling bonds in a covalent crystal, or where some moments had turned over by themselves. Holes on separate anions were mostly tried only with parallel spins, so their net spin is undecided.", "known_error": "Against 60 measured levels of pairs, most of them in Si and none a deep one in an oxide, this method's HSE06 missed by 0.09 eV on average and by at most 0.42, so close levels or spins may be in the wrong order, and 14 of the 60 came out metastable or at or beyond a band's edge. Against 18 measured binding energies HSE06 missed by 0.21 eV on average and by at most 0.74, nearly always binding too strongly. Other functionals' values weren't checked against measurements. Levels in wide-gap oxides and nitrides are probably less sure, since they move with the share of exact exchange. The large cell moved about 95% of r²SCAN's levels and bindings by 0.09 eV or less, though it tends to move a layered host's further. Searching 61 defects again, with three times the random moves, found a lower state in HSE06 for 5 of them, by 0.2 to 0.5 eV, and at 7 of 183 stable charges.", "definitions": "The two parts are nearest neighbours of their kinds of site, and an interstitial lies beside its partner or on an atom beside it. A binding energy is the separate parts' energy less the pair's, so it's positive where they attract. At a fixed charge the parts share it in the cheapest way that their counted states allow, which may leave a hole (h⁺) or an electron (e⁻) to the crystal. At a given Fermi level each has its own stable charge, and electrons come and go at that level. A neutral defect is the lowest of its neutral state and its charged ones with their carriers given to the crystal, at the band's edge or self-trapped. Each charge has the lowest sites, shape and spin that were found for it, so a level may join states on unlike sites. Levels are thermodynamic. Stable charges, structures and unlabelled values are HSE06's. A level at or just beyond an edge is of a localised state, and may lie inside the real gap, above all where HSE06's is too narrow. Another functional's values are for the same charges, from its own valence band, and may lie outside its own gap. They're left out where no such state was obtained in it, or its lowest isn't counted. A state isn't counted if a carrier has over 30% of its weight spread on the far half of the atoms, so shallow, hydrogen-like levels are missing, and such a donor or acceptor shows as charged across the gap. Nor is one in which the host breaks down at an extreme charge, by joining its anions with more holes than the parts bring or by further atoms leaving their sites, though most that have a milder charge's shape do count, as do most pairs with v_O at +2. Such states weren't searched in full. A state's energy is its cell's less the perfect cell's, with its electrons exchanged at the valence band's top and no reservoir for its atoms. Its nearest atoms are in Å from its middle. An atom's moment is the spin in its share of the cell, which can be a neighbour's dangling bond's. A small v is a vacancy.", "notes_with_values_in_HSE06_unless_they_name_another_method": ["Some of these results are doubtful; see the notes after them."], "band_gap_eV": {"HSE06": 5.21, "PBE0": 5.97, "r2SCAN": 4.16}, "binding_energies": {"at_fixed_charge": [{"reaction": "N_O(+5) + Ti_Zr(+2) → N_O–Ti_Zr(+7)", "doubt": "Undecided, since in HSE06 it would move by -1.0 eV with the rearranged states that aren't counted.", "binding_eV": {"HSE06": 0.98, "PBE0": 0.96}}, {"reaction": "N_O(+5) + Ti_Zr(0) → N_O–Ti_Zr(+5)", "binding_eV": {"HSE06": 0.93, "PBE0": 0.93, "r2SCAN": 0.89, "r2SCAN_in_the_large_cell": 0.88}}, {"reaction": "N_O(+4) + Ti_Zr(0) → N_O–Ti_Zr(+4)", "binding_eV": {"HSE06": 0.75, "PBE0": 0.75, "r2SCAN": 0.71, "r2SCAN_in_the_large_cell": 0.71}}, {"reaction": "N_O(+3) + Ti_Zr(0) → N_O–Ti_Zr(+3)", "binding_eV": {"HSE06": 1.31, "PBE0": 1.3, "r2SCAN": 1.13, "r2SCAN_in_the_large_cell": 1.14}}, {"reaction": "N_O(+2) + Ti_Zr(0) → N_O–Ti_Zr(+2)", "binding_eV": {"HSE06": 0.67, "PBE0": 0.67, "r2SCAN": 0.69, "r2SCAN_in_the_large_cell": 0.68}}, {"reaction": "N_O(-1) + Ti_Zr(0) → N_O–Ti_Zr(-1)", "binding_eV": {"HSE06": 0.11, "PBE0": 0.12, "r2SCAN": 0.13, "r2SCAN_in_the_large_cell": 0.13}}, {"reaction": "N_O(-1) + Ti_Zr(-1) → N_O–Ti_Zr(-2)", "binding_eV": {"HSE06": -0.27, "PBE0": -0.27, "r2SCAN": -0.25, "r2SCAN_in_the_large_cell": -0.27}}], "by_fermi_level_in_HSE06": [{"fermi_level": "the host's own trapped hole's", "reaction": "N_O(+5) + Ti_Zr(+2) → N_O–Ti_Zr(+7)", "doubt": "Undecided, since in HSE06 it would move by -1.1 eV with the rearranged states that aren't counted.", "binding_eV": {"HSE06": 0.98}}, {"fermi_level": "mid-gap", "reaction": "N_O(-1) + Ti_Zr(0) → N_O–Ti_Zr(-1)", "binding_eV": {"HSE06": 0.11}}, {"fermi_level": "the conduction band's bottom", "reaction": "N_O(-1) + Ti_Zr(-2) → N_O–Ti_Zr(-2) + e⁻", "binding_eV": {"HSE06": -0.37}}], "between_neutral_defects_in_HSE06": {"binding_eV": {"HSE06": 0.31}, "with_their_carriers_in_the_crystal": []}, "further_apart_in_r2SCAN": {"charge": -1, "about": "Some pairings beyond nearest neighbours, on the nearest pair's kinds of site, each relaxed once at its spin, with no search. A negative energy means that it's bound more strongly.", "pairings": [{"sites_apart_Å": 3.88, "energy_above_the_nearest_pair_eV": {"r2SCAN": 0.08}}, {"sites_apart_Å": 4.05, "energy_above_the_nearest_pair_eV": {"r2SCAN": 0.14}}, {"sites_apart_Å": 4.27, "energy_above_the_nearest_pair_eV": {"r2SCAN": 0.12}}, {"sites_apart_Å": 4.4, "energy_above_the_nearest_pair_eV": {"r2SCAN": 0.13}}, {"sites_apart_Å": 4.47, "energy_above_the_nearest_pair_eV": {"r2SCAN": 0.11}}, {"sites_apart_Å": 4.52, "energy_above_the_nearest_pair_eV": {"r2SCAN": 0.03}}, {"sites_apart_Å": 4.63, "energy_above_the_nearest_pair_eV": {"r2SCAN": 0.12}}, {"sites_apart_Å": 4.94, "energy_above_the_nearest_pair_eV": {"r2SCAN": 0.12}}]}}, "stable_charges_in_HSE06": [7, 5, 4, 3, 2, -1, -2], "charge_transition_levels": [{"transition": "(+7/+5)", "above_valence_band_eV": {"HSE06": 0.34, "PBE0": 0.7, "r2SCAN": -0.52, "r2SCAN_in_the_large_cell": -0.5}, "below_conduction_band_in_HSE06_eV": 4.87}, {"transition": "(+5/+4)", "above_valence_band_eV": {"HSE06": 1.03, "PBE0": 1.4, "r2SCAN": 0.3, "r2SCAN_in_the_large_cell": 0.3}, "below_conduction_band_in_HSE06_eV": 4.17}, {"transition": "(+4/+3)", "above_valence_band_eV": {"HSE06": 1.09, "PBE0": 1.48, "r2SCAN": 0.37, "r2SCAN_in_the_large_cell": 0.35}, "below_conduction_band_in_HSE06_eV": 4.12}, {"transition": "(+3/+2)", "above_valence_band_eV": {"HSE06": 1.96, "PBE0": 2.32, "r2SCAN": 1.0, "r2SCAN_in_the_large_cell": 1.0}, "below_conduction_band_in_HSE06_eV": 3.25}, {"transition": "(+2/-1)", "above_valence_band_eV": {"HSE06": 2.0, "PBE0": 2.38, "r2SCAN": 1.24, "r2SCAN_in_the_large_cell": 1.24}, "below_conduction_band_in_HSE06_eV": 3.21}, {"transition": "(-1/-2)", "above_valence_band_eV": {"HSE06": 4.09, "PBE0": 4.48, "r2SCAN": 3.73, "r2SCAN_in_the_large_cell": 3.75}, "below_conduction_band_in_HSE06_eV": 1.11}], "levels_of_metastable_charges_between": [{"transition": "(+7/+6)", "above_valence_band_eV": {"HSE06": 0.51, "r2SCAN": -0.24}, "below_conduction_band_in_HSE06_eV": 4.7}, {"transition": "(+6/+5)", "above_valence_band_eV": {"HSE06": 0.16, "r2SCAN": -0.8}, "below_conduction_band_in_HSE06_eV": 5.05}, {"transition": "(+2/+1)", "above_valence_band_eV": {"HSE06": 2.06, "r2SCAN": 1.38}, "below_conduction_band_in_HSE06_eV": 3.15}, {"transition": "(+1/0)", "above_valence_band_eV": {"HSE06": 2.22, "r2SCAN": 1.29}, "below_conduction_band_in_HSE06_eV": 2.99}, {"transition": "(0/-1)", "above_valence_band_eV": {"HSE06": 1.72, "r2SCAN": 1.05}, "below_conduction_band_in_HSE06_eV": 3.49}], "parts_alone": {"N_O": {"stable_charges_in_HSE06": [5, 4, 2, -1], "charge_transition_levels": [{"transition": "(+5/+4)", "above_valence_band_eV": {"HSE06": 0.85, "PBE0": 1.22, "r2SCAN": 0.12, "r2SCAN_in_the_large_cell": 0.12}, "below_conduction_band_in_HSE06_eV": 4.36}, {"transition": "(+4/+2)", "above_valence_band_eV": {"HSE06": 1.48, "PBE0": 1.86, "r2SCAN": 0.67, "r2SCAN_in_the_large_cell": 0.66}, "below_conduction_band_in_HSE06_eV": 3.73}, {"transition": "(+2/-1)", "above_valence_band_eV": {"HSE06": 1.81, "PBE0": 2.2, "r2SCAN": 1.06, "r2SCAN_in_the_large_cell": 1.06}, "below_conduction_band_in_HSE06_eV": 3.4}], "levels_of_metastable_charges_between": [{"transition": "(+4/+3)", "above_valence_band_eV": {"HSE06": 1.65, "PBE0": 2.02, "r2SCAN": 0.79, "r2SCAN_in_the_large_cell": 0.78}, "below_conduction_band_in_HSE06_eV": 3.56}, {"transition": "(+3/+2)", "above_valence_band_eV": {"HSE06": 1.32, "PBE0": 1.7, "r2SCAN": 0.56, "r2SCAN_in_the_large_cell": 0.54}, "below_conduction_band_in_HSE06_eV": 3.89}, {"transition": "(+2/+1)", "above_valence_band_eV": {"HSE06": 1.93, "PBE0": 2.33, "r2SCAN": 1.24, "r2SCAN_in_the_large_cell": 1.23}, "below_conduction_band_in_HSE06_eV": 3.27}, {"transition": "(+1/0)", "above_valence_band_eV": {"HSE06": 1.98, "PBE0": 2.35, "r2SCAN": 1.06, "r2SCAN_in_the_large_cell": 1.08}, "below_conduction_band_in_HSE06_eV": 3.22}, {"transition": "(0/-1)", "above_valence_band_eV": {"HSE06": 1.52, "PBE0": 1.91, "r2SCAN": 0.86, "r2SCAN_in_the_large_cell": 0.87}, "below_conduction_band_in_HSE06_eV": 3.69}]}, "Ti_Zr": {"stable_charges_in_HSE06": [2, 1, 0, -1, -2], "charge_transition_levels": [{"transition": "(+2/+1)", "above_valence_band_eV": {"HSE06": 0.23, "PBE0": 0.61}, "below_conduction_band_in_HSE06_eV": 4.98}, {"transition": "(+1/0)", "above_valence_band_eV": {"HSE06": 0.39, "PBE0": 0.78, "r2SCAN": -0.24}, "below_conduction_band_in_HSE06_eV": 4.82}, {"transition": "(0/-1)", "above_valence_band_eV": {"HSE06": 3.71, "PBE0": 4.09, "r2SCAN": 3.35, "r2SCAN_in_the_large_cell": 3.35}, "below_conduction_band_in_HSE06_eV": 1.5}, {"transition": "(-1/-2)", "above_valence_band_eV": {"HSE06": 5.11, "PBE0": 5.51, "r2SCAN": 4.25, "r2SCAN_in_the_large_cell": 4.25}, "below_conduction_band_in_HSE06_eV": 0.1}]}}, "states": [{"method": "HSE06", "charge": 7, "stable_for_fermi_levels_eV": [0.0, 0.34], "net_spin_μB": 0, "structure": "One N lies between the sites, with 3 O at 1.21 to 1.26 Å and 2 Zr at 2.78 Å. One Ti lies between the sites, with 5 O at 1.80 to 1.99 Å. A 7-fold site of Zr is empty, 1.42 Å from the N and 1.69 Å from the Ti. A 3-fold site of O is empty, 2.96 Å from the N and 2.11 Å from the Ti. The two empty sites are 2.05 Å apart. Those two atoms are 3.08 Å apart.", "energy_eV": {"HSE06": 1865.894}, "of_which_Kumagai_Oba_correction_eV": 3.246, "nearest_atoms": ["N -0.83 0.16 1.54", "Ti 0.43 0.75 -1.21", "O -1.00 1.36 1.40", "O 0.21 -0.36 1.97", "O -1.80 -0.62 1.35", "O 1.41 1.10 0.26", "O -1.03 1.87 -1.31", "O -0.91 -0.71 -1.27", "O 1.19 -0.28 -2.67", "O 1.57 2.10 -2.06", "Zr 2.72 -2.41 -0.18", "Zr 0.02 -2.06 -2.55", "O 1.76 -2.91 -2.02", "O 1.27 -3.63 0.55", "Zr -3.34 0.74 2.59", "Zr -0.90 -2.16 3.07", "O 3.14 -0.85 1.19", "O -2.40 -0.80 3.82", "O -1.04 -3.43 -1.26", "O 3.63 -0.77 -1.42"], "next_state_found": {"method": "HSE06", "higher_by_eV": {"HSE06": 0.14}, "net_spin_μB": 0, "structure": "One N lies between the sites, with 3 O at 1.22 to 1.25 Å and 2 Zr at 2.77 to 2.81 Å. One Ti lies between the sites, with 5 O at 1.83 to 2.06 Å. A 7-fold site of Zr is empty, 1.43 Å from the N and 1.69 Å from the Ti. A 4-fold site of O is empty, 3.22 Å from the N and 2.61 Å from the Ti. The two empty sites are 2.26 Å apart. Those two atoms are 3.07 Å apart."}}, {"method": "HSE06", "charge": 6, "stable_for_fermi_levels_eV": null, "net_spin_μB": 1, "structure": "One N lies between the sites, with 3 O at 1.30 to 1.33 Å and 2 Zr at 2.76 to 2.81 Å. One Ti lies between the sites, with 5 O at 1.80 to 2.04 Å. A 7-fold site of Zr is empty, 1.23 Å from the N and 1.63 Å from the Ti. A 3-fold site of O is empty, 2.84 Å from the N and 2.10 Å from the Ti. The two empty sites are 2.05 Å apart. Those two atoms are 2.84 Å apart. Its largest moments, in μB, are 0.47 on N, 0.18 on O, 0.16 on O and 0.11 on O.", "energy_eV": {"HSE06": 1866.406}, "of_which_Kumagai_Oba_correction_eV": 2.297}, {"method": "HSE06", "charge": 5, "stable_for_fermi_levels_eV": [0.34, 1.03], "net_spin_μB": 0, "structure": "One N lies between the sites, with 2 O at 1.22 to 1.27 Å and 2 Zr at 2.46 to 2.73 Å. One Ti lies 0.38 Å from a 7-fold site of Zr, with 6 O at 1.78 to 2.33 Å. A 3-fold site of O is empty, 2.19 Å from the N and 2.35 Å from the Ti. Those two atoms are 3.08 Å apart.", "energy_eV": {"HSE06": 1866.565}, "of_which_Kumagai_Oba_correction_eV": 1.654, "nearest_atoms": ["N -0.41 -1.54 0.16", "Ti 0.70 1.25 0.87", "O -0.59 -0.69 1.02", "O -1.02 -2.62 0.42", "O -0.96 1.72 0.42", "O 1.19 2.44 2.23", "O 1.56 2.50 -0.31", "O 1.73 -0.07 -0.20", "O 1.40 -0.08 2.47", "Zr -2.16 1.45 -1.36", "Zr 1.00 -1.39 -1.85", "O 0.01 -0.35 -3.35", "O 1.65 -2.77 -0.34", "O -0.77 -2.45 -2.14", "O -0.78 2.75 -2.06", "Zr -2.81 -1.64 1.45", "O 1.10 -2.79 2.27", "O -2.69 -0.09 -2.66"], "next_state_found": {"method": "HSE06", "higher_by_eV": {"HSE06": 0.08}, "net_spin_μB": 0, "structure": "One Ti lies 0.47 Å from a 7-fold site of Zr, with 7 O at 1.83 to 2.43 Å and 1 N at 2.74 Å. One N lies between the sites, with 2 O at 1.23 to 1.24 Å, 1 Zr at 2.52 Å and 1 Ti at 2.74 Å. A 3-fold site of O is empty, 4.12 Å from the Ti and 2.19 Å from the N. Those two atoms are 2.74 Å apart. Of the host's other atoms, these have drawn apart: Zr–O from 2.16 to 2.83 Å."}}, {"method": "HSE06", "charge": 4, "stable_for_fermi_levels_eV": [1.03, 1.09], "net_spin_μB": 1, "structure": "One N lies between the sites, with 2 O at 1.32 to 1.37 Å and 2 Zr at 2.41 to 2.58 Å. One Ti lies 0.33 Å from a 7-fold site of Zr, with 6 O at 1.79 to 2.32 Å. A 3-fold site of O is empty, 2.14 Å from the N and 2.35 Å from the Ti. Those two atoms are 3.01 Å apart. Its largest moments, in μB, are 0.62 on N, 0.20 on O and 0.11 on O.", "energy_eV": {"HSE06": 1867.597}, "of_which_Kumagai_Oba_correction_eV": 0.977, "nearest_atoms": ["N -0.43 -1.49 0.14", "Ti 0.70 1.20 0.90", "O -0.57 -0.71 1.20", "O -0.97 -2.71 0.43", "O -0.94 1.73 0.41", "O 1.20 2.43 2.23", "O 1.57 2.48 -0.31", "O 1.77 -0.07 -0.18", "O 1.51 -0.07 2.48", "Zr -2.13 1.44 -1.36", "Zr 0.99 -1.39 -1.80", "O 0.02 -0.36 -3.34", "O -0.72 -2.49 -2.17", "O 1.71 -2.78 -0.35", "Zr -2.69 -1.64 1.39", "O -0.76 2.75 -2.07", "O -2.68 -0.09 -2.67", "O 1.17 -2.80 2.27", "O -3.12 -0.16 -0.07"], "next_state_found": {"method": "HSE06", "higher_by_eV": {"HSE06": 0.26}, "net_spin_μB": 1, "structure": "One Ti lies 0.33 Å from a 7-fold site of Zr, with 6 O at 1.85 to 2.46 Å. One N lies between the sites, with 2 O at 1.33 to 1.35 Å and 2 Zr at 2.44 to 2.60 Å. A 3-fold site of O is empty, 2.39 Å from the Ti and 2.16 Å from the N. Those two atoms are 3.90 Å apart. Its largest moments, in μB, are 0.64 on N, 0.17 on O and 0.12 on O."}}, {"method": "HSE06", "charge": 3, "stable_for_fermi_levels_eV": [1.09, 1.96], "net_spin_μB": 0, "structure": "One N lies between the sites, with 2 O at 1.41 to 1.42 Å, 1 Ti at 1.98 Å and 2 Zr at 2.52 to 2.83 Å. One Ti lies 0.44 Å from a 7-fold site of Zr, with 6 O at 1.91 to 2.55 Å and 1 N at 1.98 Å. A 3-fold site of O is empty, 1.07 Å from the N and 2.39 Å from the Ti. Those two atoms are 1.98 Å apart. Of the host's other atoms, these have drawn apart: Zr–O from 2.05 to 2.83 Å.", "energy_eV": {"HSE06": 1868.683}, "of_which_Kumagai_Oba_correction_eV": 0.504, "nearest_atoms": ["N -0.55 0.18 -0.40", "Ti 1.08 -0.92 -0.12", "O -0.41 0.30 -1.80", "O -0.84 -1.21 -0.28", "O 1.41 -2.25 1.20", "O 2.18 0.31 -1.17", "O 1.73 -2.28 -1.38", "O 1.66 0.26 1.41", "Zr -2.36 1.85 0.15", "Zr 0.29 1.45 2.54", "O -1.43 2.40 1.98", "O -3.02 0.35 -1.20", "O -0.93 -0.09 3.10", "O -1.01 3.21 -0.56", "Zr -1.91 -1.18 -2.47", "O 1.32 2.93 1.22", "O -3.33 0.27 1.43"], "next_state_found": {"method": "HSE06", "higher_by_eV": {"HSE06": 0.41}, "net_spin_μB": 0, "structure": "One N lies between the sites, with 2 O at 1.38 to 1.43 Å, 1 Ti at 1.91 Å and 1 Zr at 2.25 Å. One Ti lies 0.41 Å from a 7-fold site of Zr, with 1 N at 1.91 Å and 6 O at 1.95 to 2.16 Å. A 3-fold site of O is empty, 1.10 Å from the N and 2.42 Å from the Ti. Those two atoms are 1.91 Å apart. Of the host's other atoms, these have drawn apart: Zr–O from 2.16 to 2.86 Å."}}, {"method": "HSE06", "charge": 2, "stable_for_fermi_levels_eV": [1.96, 2.0], "net_spin_μB": 1, "structure": "One N lies 0.90 Å from a 3-fold site of O, with 1 O at 1.35 Å, 1 Ti at 2.01 Å and 1 Zr at 2.37 Å. One Ti lies on a 7-fold site of Zr, with 6 O at 1.92 to 2.27 Å and 1 N at 2.01 Å. Those two atoms are 2.01 Å apart. Its largest moments, in μB, are 0.78 on N and 0.13 on O.", "energy_eV": {"HSE06": 1870.639}, "of_which_Kumagai_Oba_correction_eV": 0.194, "nearest_atoms": ["N -0.63 0.78 -0.08", "Ti 0.63 -0.78 0.08", "O -0.53 0.49 -1.40", "O 1.19 -2.03 1.43", "O -1.07 -1.65 -0.22", "O 1.56 -2.07 -1.14", "O 1.97 0.50 -0.91", "O 1.42 0.47 1.67", "Zr -2.52 2.11 0.43", "O -3.16 0.57 -0.90", "O -1.23 3.54 -0.26"], "next_state_found": {"method": "HSE06", "higher_by_eV": {"HSE06": 0.13}, "net_spin_μB": 1, "structure": "One O lies between the sites, with 1 N at 1.31 Å, 1 Ti at 1.97 Å, 7 O at 2.59 to 2.92 Å and 3 Zr at 2.82 to 3.08 Å. One N lies 0.46 Å from a 3-fold site of O, with 1 O at 1.31 Å, 1 Ti at 2.00 Å and 2 Zr at 2.39 to 2.47 Å. One Ti lies on a 7-fold site of Zr, with 6 O at 1.97 to 2.12 Å and 1 N at 2.00 Å. A 3-fold site of O is empty, 1.22 Å from the O, 2.43 Å from the N and 2.29 Å from the Ti. Its largest moments, in μB, are 0.62 on N and 0.27 on O."}}, {"method": "HSE06", "charge": 1, "stable_for_fermi_levels_eV": null, "net_spin_μB": 0, "structure": "One N lies 0.54 Å from a 3-fold site of O, with 1 O at 1.44 Å, 1 Ti at 2.06 Å and 2 Zr at 2.17 to 2.18 Å. One Ti lies on a 7-fold site of Zr, with 6 O at 1.93 to 2.18 Å and 1 N at 2.06 Å. Those two atoms are 2.06 Å apart. Of the host's other atoms, these have drawn apart: Zr–O from 2.16 to 3.07 Å.", "energy_eV": {"HSE06": 1872.694}, "of_which_Kumagai_Oba_correction_eV": 0.012}, {"method": "HSE06", "charge": 0, "stable_for_fermi_levels_eV": null, "net_spin_μB": 1, "structure": "One N lies on a 3-fold site of O, with 1 Ti at 1.96 Å, 2 Zr at 2.18 to 2.24 Å and 5 O at 2.53 to 2.81 Å. One Ti lies on a 7-fold site of Zr, with 6 O at 1.85 to 2.35 Å and 1 N at 1.96 Å. Those two atoms are 1.96 Å apart. Its largest moments, in μB, are 0.85 on N.", "energy_eV": {"HSE06": 1874.91}, "of_which_Kumagai_Oba_correction_eV": 0}, {"method": "HSE06", "charge": -1, "stable_for_fermi_levels_eV": [2.0, 4.09], "net_spin_μB": 0, "structure": "One N lies on a 4-fold site of O, with 1 Ti at 1.93 Å, 3 Zr at 2.16 to 2.31 Å and 5 O at 2.62 to 2.80 Å. One Ti lies on a 7-fold site of Zr, with 1 N at 1.93 Å and 6 O at 1.94 to 2.41 Å. Those two atoms are 1.93 Å apart.", "energy_eV": {"HSE06": 1876.63}, "of_which_Kumagai_Oba_correction_eV": 0.143, "nearest_atoms": ["N -0.33 -0.65 -0.64", "Ti 0.33 0.65 0.64", "O 1.94 -0.38 0.99", "O 1.43 2.10 -0.04", "O -1.22 1.77 1.61", "Zr -1.89 -1.83 0.28", "O 1.05 1.37 2.58", "Zr -1.49 0.29 -2.31", "O -0.81 -0.85 1.96", "Zr 0.70 -2.28 -1.90", "O -0.91 1.88 -1.02", "O -2.72 -1.21 -1.61", "O 0.05 -0.85 -3.35", "O -0.84 -3.46 -0.95", "O 2.46 -1.24 -1.64"], "next_state_found": {"method": "HSE06", "higher_by_eV": {"HSE06": 0.04}, "net_spin_μB": 0, "structure": "One N lies on a 4-fold site of O, with 1 Ti at 1.88 Å, 3 Zr at 2.18 to 2.24 Å and 5 O at 2.61 to 2.73 Å. One Ti lies 0.33 Å from a 7-fold site of Zr, with 1 N at 1.88 Å and 6 O at 1.90 to 2.70 Å. Those two atoms are 1.88 Å apart."}}, {"method": "HSE06", "charge": -2, "stable_for_fermi_levels_eV": [4.09, 5.21], "net_spin_μB": 1, "structure": "One N lies on a 4-fold site of O, with 3 Zr at 2.09 to 2.15 Å, 1 Ti at 2.18 Å and 2 O at 2.60 to 2.65 Å. One Ti lies on a 7-fold site of Zr, with 6 O at 2.04 to 2.41 Å and 1 N at 2.18 Å. Those two atoms are 2.18 Å apart. Its largest moments, in μB, are 0.89 on Ti.", "energy_eV": {"HSE06": 1880.724}, "of_which_Kumagai_Oba_correction_eV": 0.432, "nearest_atoms": ["N -0.54 0.76 0.56", "Ti 0.54 -0.76 -0.56", "O 2.25 0.32 -0.34", "Zr 0.10 2.20 1.93", "Zr -2.05 -0.34 1.51", "O 1.34 -1.51 1.25", "O 1.71 -2.32 -1.37", "O -1.00 -1.96 0.33", "Zr -1.61 1.73 -1.04", "O -0.09 0.68 -2.12", "O -0.64 -1.89 -2.33", "O -2.95 0.32 -0.33", "O -1.02 3.35 0.32", "O -0.99 0.68 3.24", "O 1.85 1.13 2.30"]}, {"method": "HSE06", "charge": -3, "stable_for_fermi_levels_eV": null, "net_spin_μB": 2, "structure": "One N lies on a 4-fold site of O, with 3 Zr at 2.05 to 2.12 Å, 1 Ti at 2.25 Å and 2 O at 2.60 to 2.62 Å. One Ti lies on a 7-fold site of Zr, with 6 O at 2.17 to 2.36 Å and 1 N at 2.25 Å. Those two atoms are 2.25 Å apart. Its largest moments, in μB, are 1.54 on Ti.", "energy_eV": {"HSE06": 1886.06}, "of_which_Kumagai_Oba_correction_eV": 0.873}], "search": {"charges_tried": [-5, -4, -3, -2, -1, 0, 1, 2, 3, 4, 5, 6, 7, 8], "r2SCAN_relaxations_in_the_small_cell": 857, "r2SCAN_relaxations_in_the_main_cell": 106, "HSE06_relaxations": 54}, "host_crystal": {"lattice": "relaxed in r²SCAN", "primitive_cell_Å": ["5.1540 0.0000 -0.0098", "0.0000 5.2256 0.0000", "-0.8618 0.0000 5.2606"], "atoms_Å": ["Zr 0.9036 0.2201 1.5249", "Zr 3.3885 5.0055 3.7259", "Zr 3.8195 2.8328 1.0956", "Zr 0.4727 2.3927 4.1552", "O -0.1904 3.8812 2.7459", "O 4.4826 1.3444 2.5049", "O 4.0516 1.2684 5.1352", "O 0.2405 3.9572 0.1156", "O 1.6574 0.8734 3.4432", "O 2.6348 4.3522 1.8076", "O 2.2039 3.4861 4.4379", "O 2.0883 1.7394 0.8129"], "static_permittivity_in_r2SCAN_xx_yy_zz": [22.5, 21.0, 16.8], "supercells": {"small": {"atoms": 72, "nearest_image_Å": 9.6}, "main": {"atoms": 144, "nearest_image_Å": 12.5, "matrix": [[-1, -2, -1], [1, -2, 1], [-2, 1, 1]], "k_point": [0.23, -0.23, 0.208]}, "large": {"atoms": 288, "nearest_image_Å": 16}}}, "notes_on_the_results": {"notes_with_values_in_HSE06_unless_they_name_another_method": ["N_O–Ti_Zr(+7) has a charge correction of 3.2 eV, so its energy is less sure.", "N_O–Ti_Zr(+7) fits a point charge poorly, so its correction may be off by 0.3 eV, by a rough estimate.", "N_O–Ti_Zr(+5) fits a point charge poorly, so its correction may be off by 0.2 eV, by a rough estimate.", "N_O(+3) has another spin within 0.1 eV, so its spin is undecided.", "N_O(+3) has more of the host's atoms off their sites than at -1, so its further carriers may be held by the rearranged host as much as by the defect.", "Ti_Zr(+2) has a state in which atoms of the host have joined or left their sites to take the further holes, which isn't counted. It would lie under the less positive charges for a Fermi level below 0.83 eV. The state that is given lies 1.04 eV above it.", "Ti_Zr(+3) has a state in which atoms of the host have joined or left their sites to take the further holes, which isn't counted. It would lie under the less positive charges for a Fermi level below 0.62 eV.", "In HSE06 the host traps a hole by itself, 0.17 eV from the band's edge, so a further one that a defect holds no more than 0.05 eV deeper isn't counted."]}, "run_times": ["search of many r²SCAN relaxations, four at a time, in the small cell, 16 runs (72 atoms): 890 to 2,453 s each on 16 vCPUs (AMD EPYC, Intel Xeon).", "r²SCAN relaxation, in the main cell, 115 runs: 39 to 334 s each on 8 vCPUs (AMD EPYC, Intel Xeon).", "HSE06 band edges, in the primitive cell (12 atoms): 15 s on 32 vCPUs (AMD EPYC).", "r²SCAN band edges, in the primitive cell, 2 runs (12 atoms): 4 to 33 s each on 32 vCPUs (AMD EPYC).", "HSE06 relaxation, in the main cell, 55 runs: 7 to 30 s each on one H100.", "r²SCAN relaxation, in the large cell, 9 runs: 4 to 13 s each on one H100.", "PBE0 relaxation, in the main cell, 9 runs: 5 to 13 s each on one H100.", "PBE0 band edges, in the primitive cell (12 atoms): 13 s on 32 vCPUs (AMD EPYC)."]}